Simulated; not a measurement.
{"formula": "Mn2Pd3Pt3", "space_group": "Pmmm", "property": "plasma frequency and Fermi velocity", "method": {"name": "r²SCAN", "program": "The DFT code and BoltzTraP2 26.3.1", "known_error": "In our tests on 28 metals, its plasma frequencies missed the measured ones by 13% in the median and were mostly too high, most of all in the magnets Fe and FeSn, at 1.7 and 2.6 times the measured."}, "notes": ["BoltzTraP2 interpolated the bands from 7337 irreducible k-points. The sums over the Fermi surface are at 300 K, without spin–orbit coupling. The plasma frequency is Drude's, unscreened. All electrons are taken to have one mean free path λ, which isn't calculated. Correlations that make electrons heavier are left out.", "These are the figures of the magnetic order that is given, and can change much with that order.", "The remaining notes are on the crystal's structure and ground state.", "r²SCAN can give a metal moments that are too large, or that the real one lacks, and can choose the wrong order."], "values": {"plasma_frequency_eV": 3.75, "rms_fermi_velocity_1e5_m_per_s": 3.03, "resistivity_times_mean_free_path_1e-16_ohm_m2": 12.7, "lowest_plasma_frequency_eV": 3.39, "highest_plasma_frequency_eV": 3.93, "resistivity_times_mean_free_path_along_best_axis_1e-16_ohm_m2": 11.4, "resistivity_times_mean_free_path_along_worst_axis_1e-16_ohm_m2": 14.9}, "structure": {"cell": {"a": 3.903, "b": 3.912, "c": 7.792}, "sites": [["Mn", "2q", 0, 0, 0.2487], ["Pd", "1b", 0.5, 0, 0], ["Pd", "1d", 0.5, 0, 0.5], ["Pd", "1e", 0, 0.5, 0], ["Pt", "1g", 0, 0.5, 0.5], ["Pt", "2t", 0.5, 0.5, 0.2501]], "relaxed_in": "r²SCAN", "starting_structure": "a calculated one from the Alexandria database"}, "ground_state": {"method": "r²SCAN", "program": "dft", "energy_above_hull_meV_per_atom": 0, "magnetic_order": "antiferromagnetic"}, "notes_on_the_results": {"notes": ["The plasma frequency is 3.93 eV along b, 3.90 along a and 3.39 along c, with a root mean square of 3.75. On their own k-mesh, these sums have 0.87 states per eV and atom at the Fermi level.", "The resistivity times λ is 11.4 × 10⁻¹⁶ Ω m² along b, 12.2 along a and 14.9 along c, with a harmonic mean of 12.7."]}, "run_times": {"this_property": ["r²SCAN single point with band energies, 53 runs (16 atoms, 400 k-points, spin-polarised): from 45 s (bands at 160 k-points) to 1.8 min (bands at 294 k-points) on 16 vCPUs, summing to 68 min.", "BoltzTraP2, band interpolation and Boltzmann transport, 5 runs (16 atoms, 24 bands): from 6 s (74 irreducible k-points) to 79 s (2,775 irreducible k-points) on 4 vCPUs (AMD EPYC), summing to 2.0 min.", "BoltzTraP2, band interpolation and Boltzmann transport (16 atoms, 24 bands, 7,337 irreducible k-points): 2.8 min on 32 vCPUs (AMD EPYC).", "Together these used 20 vCPU-hours."]}}